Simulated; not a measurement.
{"formula": "MnSc2NpO8", "space_group": "Cmmm", "property": "magnetic ground state among collinear orders", "method": {"name": "r²SCAN+U (U = 1.7 eV on Mn and 1 eV on Np)", "program": "dft", "known_error": "On oxides and halides with a U in our tests, it told rightly whether a magnet has a net moment or is an antiferromagnet in 158 of 184, missed measured ordered moments by 0.3 μB on average, and gave an order to 10 of 11 that really have none."}, "notes": ["The moments are spins alone, and a site's is that within a sphere whose radius is about 0.4 of its atom's shortest bond.", "A label such as O2 counts that element's sites, in the structure's order.", "The values with spin–orbit coupling rest on a further run, with no atom moved and the spins started along c. All the others leave it out. A small change in an actinide's spin doesn't show that the coupling matters little.", "The moments on neptunium are the spins alone, without the orbital moment, which opposes the spin and is usually as large or larger. The real moments on neptunium, and their order, may be quite different, or they may vanish.", "In our tests on oxides, the gap in r²SCAN with a U missed measured ones by 0.5 eV on average, and was about as often too wide as too narrow."], "caution": "Some of these results are doubtful; see the notes after them.", "structure": {"cell": {"a": 6.588, "b": 6.821, "c": 6.316}, "sites": [["Mn", "2a", 0, 0, 0], ["Sc", "4l", 0, 0.5, 0.2321], ["Np", "2d", 0, 0, 0.5], ["O", "4g", 0.2873, 0, 0], ["O", "4h", 0.3037, 0, 0.5], ["O", "8n", 0, 0.1853, 0.2342]], "relaxed_in": "r²SCAN+U (U = 1.7 eV on Mn and 1 eV on Np)", "starting_structure": "a calculated one from the Alexandria database"}, "values": {"magnetic_order": "antiferromagnetic", "kind_of_order_is_decided_in_this_method": true, "net_moment_μB_per_formula_unit": 0.0, "site_moments_μB": {"Mn": [2.61, -2.61], "Np": [1.07, -1.07], "O2": [0.04, -0.04], "O3": [0.07, -0.07]}, "with_spin_orbit": {"sizes_of_spin_moments_μB": {"Mn": 2.61, "Np": 0.99}}, "without_it_on_the_same_k_points": {"sizes_of_spin_moments_μB": {"Mn": 2.61, "Np": 1.07}}, "list_of_orders": [{"order": "the ground state's order (spins opposed in none of the Mn–Np pairs at 3.16 Å and half of the Mn–Mn pairs at 4.74 Å)", "energy_meV_per_magnetic_atom": -1.1}, {"order": "parallel spins", "energy_meV_per_magnetic_atom": 0}, {"order": "spins opposed in none of the Mn–Np pairs at 3.16 Å and all of the Mn–Mn pairs at 4.74 Å", "energy_meV_per_magnetic_atom": 1.3}, {"order": "spins opposed in all of the Mn–Np pairs at 3.16 Å and half of the Mn–Mn pairs at 4.74 Å", "energy_meV_per_magnetic_atom": 23}, {"order": "Mn opposed to Np (spins opposed in all of the Mn–Np pairs at 3.16 Å and none of the Mn–Mn pairs at 4.74 Å)", "energy_meV_per_magnetic_atom": 25}]}, "ground_state": {"method": "r²SCAN+U", "program": "dft", "energy_above_hull_meV_per_atom": 60}, "notes_on_the_results": {"notes": ["By their coarse meshes of k-points, the list's energies can be several meV off.", "Spins are parallel out to 3.16 Å, and opposed in half of the Mn–Mn pairs at 4.74 Å and in half of the Np–Np pairs at 4.74 Å. The spins form alternating (110) layers, 4.7 Å apart.", "This is the lowest state found from ten collinear starts. The list's distances and energies, per Mn or Np atom, are from rougher runs with fewer k-points, on the structure relaxed from parallel spins. With the full k-points, and relaxed only where that promised a gain, this state lies 1.1 meV per Mn or Np atom below parallel spins. Relaxing this order promised next to no gain, so its structure is the one to which the parallel start relaxed. The list leaves out further states, from +12.5 up.", "The electrons with a U may settle in several states, and this is the lowest that a search found in this cell."]}}